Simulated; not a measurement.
{"formula": "Sc4Pt2CuAu", "space_group": "R-3m", "property": "Mössbauer parameters", "of": {"nucleus": "197Au"}, "method": {"name": "r²SCAN", "program": "dft", "known_error": "Those of linear gold(I) were 11 to 38% too small, and those of square-planar gold(III) up to 1.9 mm/s off, most of all where the measured one is near zero."}, "notes": ["Spin–orbit coupling is left out, which can move the gradients at and beside Pt and Au. In our tests it moved some heavy elements' by next to nothing, and Bi's in Bi₂Se₃ by over half.", "The line was fitted to shifts from −1.47 to +2.45 mm/s, so one outside that range may be further off."], "values": {"sites": {"Au": {"isomer_shift_mm_per_s": null, "quadrupole_splitting_mm_per_s": -0.16, "Vzz_1e21_V_per_m2": -1.55, "asymmetry": 0, "Vzz_axis": "along c (towards a neighbouring Sc)"}}}, "structure": {"cell": {"a": 4.649, "c": 23}, "sites": [["Sc", "6c", 0, 0, 0.1226], ["Sc", "6c", 0, 0, 0.3734], ["Pt", "6c", 0, 0, 0.2534], ["Cu", "3a", 0, 0, 0], ["Au", "3b", 0, 0, 0.5]], "relaxed_in": "r²SCAN", "starting_structure": "a calculated one from the Alexandria database"}, "ground_state": {"method": "r²SCAN", "program": "dft", "energy_above_hull_meV_per_atom": 17, "magnetic_order": "none"}, "notes_on_the_results": {"notes": ["The parameters are for atoms at rest. Velocities are for the γ ray of 77.3 keV. The splitting has the sign of eQVzz, for the ground level's tabulated quadrupole moment Q of +547 mb (Stone, IAEA, INDC(NDS)-0833, 2021).", "At Au the isomer shift comes out as +6.02 mm/s.", "By Löwdin's projections in the DFT code, Au's d orbitals hold 9.59 electrons, and dxy + dx²−y² − (dxz + dyz)/2 − dz² is −0.01, with z along the axis of Vzz. These counts move charge from anions to cations, so they compare only between sites with like neighbours, and to about 0.03 electron. A positive imbalance makes Vzz more positive, but uneven p orbitals, which aren't counted, often outweigh it.", "The isomer shift is against a source in Pt, from the density at the nucleus by a straight line that is fitted to the measured shifts of 12 sites. It misses those by nearly a fifth of their range, so the shift isn't given as a value."]}, "run_times": {"this_property": ["r²SCAN single point with electric field gradients (8 atoms, 2,916 k-points): 50 s on 4 vCPUs (Intel Xeon).", "r²SCAN single point with electric field gradients on a coarser k-mesh as a check (8 atoms, 1,372 k-points): 34 s on 4 vCPUs (Intel Xeon).", "r²SCAN single point (8 atoms, 784 k-points): 25 s on 4 vCPUs (AMD EPYC).", "Together these used 7.3 vCPU-minutes."]}}